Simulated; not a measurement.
{"formula": "Ba5Sr2Ca5", "space_group": "C2/m", "property": "relaxed structure and formation energy", "method": {"name": "r²SCAN", "program": "dft", "known_error": "On alloys and other crystals with few anions or none in our tests, it missed measured formation enthalpies by 0.05 eV per atom and volumes by 1.5% on average. Its competing phases and elements may have used any of our builds. Put on one zero, their energies agreed within 0.13 meV per atom in nine of ten, but about one magnetic run in fifty ended in another state."}, "notes": ["A learned potential took the relaxation's first steps, and DFT finished it. No distortion of lower symmetry was looked for, except any that an order of spins or orbitals brings, so the crystal may be unstable against one.", "The hull is built from a list of measured and predicted phases of these elements, in the same method. Most of those were relaxed by a learned potential and then loosely by DFT, which in a few left the potential's cell as it was.", "The states at the Fermi level are averaged over about 0.1 eV.", "A label such as Ba1 counts that element's sites, in the structure's order.", "The formation energy is relative to bcc Ba, fcc Sr (ferromagnetic in r²SCAN, unlike the real metal; the moments lower that metal by about 8 meV per Sr atom) and fcc Ca.", "Our list of phases has no other structure of this formula, so none was compared."], "caution": "Some of these results are doubtful; see the notes after them.", "structure": {"cell": {"a": 14.576, "b": 6.674, "c": 14.161, "beta": 109.93}, "sites": [["Ba", "2a", 0, 0, 0], ["Ba", "4i", 0.0904, 0, 0.7536], ["Ba", "4i", 0.1691, 0, 0.4977], ["Sr", "4i", 0.4158, 0, 0.7603], ["Ca", "2d", 0, 0.5, 0.5], ["Ca", "4i", 0.2556, 0, 0.2509], ["Ca", "4i", 0.3263, 0, 0.0065]], "relaxed_in": "r²SCAN", "before_relaxation": {"source": "a calculated one from the Alexandria database", "space_group": "C2/m", "cell": {"a": 14.139, "b": 6.642, "c": 14.056, "beta": 109.41}, "sites": [["Ba", "2a", 0, 0, 0], ["Ba", "4i", 0.0887, 0, 0.7519], ["Ba", "4i", 0.1661, 0, 0.4965], ["Sr", "4i", 0.4152, 0, 0.7575], ["Ca", "2d", 0, 0.5, 0.5], ["Ca", "4i", 0.2544, 0, 0.2513], ["Ca", "4i", 0.3254, 0, 0.0065]]}}, "values": {"formation_energy_eV_per_atom": 0.023, "energy_above_hull_meV_per_atom": 36, "cohesive_energy_eV_per_atom": 1.99, "band_gap_eV": 0.0, "states_at_fermi_level_per_eV_per_atom": 0.93, "unenhanced_sommerfeld_coefficient_mJ_per_K2_per_mol_of_atoms": 2.2, "density_g_per_cm3": 2.72, "volume_Å3_per_atom": 53.96, "magnetic_order": "antiferromagnetic", "kind_of_order_is_decided_in_this_method": false, "net_moment_μB_per_formula_unit": 0.0, "dimensions_of_bonding": 3, "is_polar": false, "nearest_neighbours_Å": {"Ca–Ca": 3.93, "Ba–Ca": 4.03, "Ba–Ba": 4.07, "Sr–Ca": 4.07}, "neighbours": {"Ba1": "2 Ba at 4.13 Å, 8 Ca (2 at 4.18, 4 at 4.21 and 2 at 4.73 Å) and 4 Sr at 4.62 Å", "Ba2": "7 Ca (3 at 4.03, 2 at 4.62 and 2 at 4.75 Å), 3 Ba (1 at 4.13, 1 at 4.16 and 1 at 4.22 Å) and 3 Sr (2 at 4.22 and 1 at 4.71 Å)", "Ba3": "4 Ba (2 at 4.07, 1 at 4.16 and 1 at 4.22 Å), 6 Ca (3 at 4.10 to 4.16 and 3 at 4.73 to 4.81 Å) and 3 Sr (1 at 4.20 and 2 at 4.79 Å)", "Sr": "5 Ca at 4.07 to 4.26 Å and 8 Ba at 4.20 to 4.79 Å", "Ca1": "2 Ca at 4.07 Å, 10 Ba (4 at 4.16, 4 at 4.75 and 2 at 4.81 Å) and 2 Sr at 4.26 Å", "Ca2": "2 Ca at 3.93 and 4.07 Å, 6 Ba (4 at 4.03 to 4.18 and 2 at 4.73 Å) and 2 Sr at 4.14 Å", "Ca3": "3 Ca (1 at 3.93 and 2 at 3.98 Å), 6 Ba at 4.03 to 4.73 Å and 2 Sr at 4.07 and 4.12 Å"}, "lowest_mixture_of_other_formulas": [{"formula": "Ba13Sr2", "space_group": "P-1", "share_of_atoms": 0.481, "formation_energy_eV_per_atom": -0.022, "structure_is_from": "Alexandria"}, {"formula": "Ca", "share_of_atoms": 0.365}, {"formula": "Sr2Ca", "space_group": "P-3m1", "share_of_atoms": 0.154, "formation_energy_eV_per_atom": -0.01, "structure_is_from": "our own calculations"}], "energy_above_that_mixture_meV_per_atom": 36}, "notes_on_the_results": {"notes": ["The relaxed crystal is itself among the listed phases, one from Alexandria.", "The magnetic order is undecided, since the lowest states are too close to rank with confidence. Only some starts reach its moments, and DFT often gives such a metal moments that the real one lacks, so this one's may not be real."]}, "run_times": {"relaxation_and_ground_state": ["The learned potential PET-MAD, first guess at the structure, which DFT may not use (12 atoms): 12 s on 4 vCPUs (AMD EPYC).", "r²SCAN single point, 2 runs (12 atoms): 15 s (64 k-points, light settings) and 1.7 min (25 k-points, spin-polarised) on 4 vCPUs (AMD EPYC).", "r²SCAN single point, 11 runs (light settings): from 8 s (12 atoms, 72 k-points) to 4.0 min (24 atoms, 32 k-points, spin-polarised) on 16 vCPUs (AMD EPYC), summing to 12 min.", "r²SCAN relaxation, 6 runs: from 32 s (12 atoms, 192 k-points, 5 steps) to 3.8 min (24 atoms, 96 k-points, spin-polarised, 2 steps) on 16 vCPUs (AMD EPYC), summing to 11 min.", "r²SCAN single point (24 atoms, 32 k-points, spin-polarised, light settings): 3.4 min on 16 vCPUs (AMD EPYC).", "r²SCAN single point with band energies (24 atoms, 96 k-points, bands at 64 k-points, spin-polarised): 5.5 min on 16 vCPUs (AMD EPYC).", "Together these used 8.7 vCPU-hours."]}}